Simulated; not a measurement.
{"formula": "CuAu2F8", "space_group": "P2_1/c", "property": "surface energy and band edges", "of": {"face": "(0 1 0)", "termination": "F, with Au at 0.47 Å beneath it as cut"}, "method": {"name": "r²SCAN on a slab, with HSE06 for the band edges that are marked so", "program": "dft", "known_error": "Magnets with a gap are untested, and on ten faces of other crystals ionisation energies were on average 0.8 eV too low in r²SCAN and 0.4 eV off in HSE06, and up to 1.7 and 1.1 too low."}, "notes": ["The slab was started in the crystal's magnetic order, and no other was tried at the face.", "The moments are sizes, for each element's outermost atoms, however deep those lie. Each is within a sphere whose radius is about 0.4 of its atom's shortest bond, so a change in that bond at the face changes the value by that alone.", "The cut breaks 14.4 Au–F (1.90 to 1.93 Å) bonds per nm², for the two new faces together.", "The slab's atoms weren't shaken in DFT, so any distortion that orders the orbitals at the face may have been missed. In our tests with a U on six faces whose ions have a choice of orbitals, shaking lowered two surface energies, by 12 and 23%.", "The slab is bare and stoichiometric. A learned potential (PET-OMat) chose its cut and starting positions, from which r²SCAN relaxed it, with its middle held. A reconstruction may have been missed.", "The values leave out spin–orbit coupling.", "The remaining notes are on the crystal's structure and ground state.", "r²SCAN can choose the wrong magnetic order, or give one to a crystal that really has none."], "caution": "Some of these results are doubtful; see the notes after them.", "structure": {"cell": {"a": 5.31, "b": 10.902, "c": 7.626, "beta": 136.75}, "sites": [["Cu", "2a", 0, 0, 0], ["Au", "4e", 0.2328, 0.1828, 0.7615], ["F", "4e", 0.082, 0.0273, 0.7944], ["F", "4e", 0.0829, 0.726, 0.2478], ["F", "4e", 0.3722, 0.1626, 0.2281], ["F", "4e", 0.4506, 0.5909, 0.7426]], "relaxed_in": "r²SCAN", "starting_structure": "a guess, made by putting other elements into another crystal's structure, and relaxing or resizing it with learned potentials", "slab": {"atoms": 44, "thickness_A": 21.8, "surface_cell": {"a": 5.31, "b": 5.23, "gamma": 92.7}}}, "values": {"surface_energy_J_per_m2": 0.34, "ionisation_energy_eV": 9.17, "electron_affinity_eV": 8.16, "ionisation_energy_hse06_eV": 11.03, "electron_affinity_hse06_eV": 7.23, "gap_at_face_eV": 1.01, "tensile_surface_stress_averaged_over_directions_N_per_m": -0.2, "outer_atoms_move_out_from_slab_middle_A": {"F": 0.62}, "moment_within_spheres_of_topmost_atoms_μB": {"Cu": 0.76}, "their_moment_within_spheres_in_the_crystal_μB": {"Cu": 0.77}}, "ground_state": {"method": "r²SCAN", "program": "dft", "energy_above_hull_meV_per_atom": 0, "magnetic_order": "ferromagnetic"}, "notes_on_the_results": {"notes": ["Relaxing forms new Au–F bonds of 1.88 Å in place of severed ones.", "It moves Au atoms by up to 1.0 Å, so the values are of a face that has rearranged, and may no longer end as it was cut.", "The remaining notes are on the crystal's structure and ground state.", "Without a U, the gap in r²SCAN of a compound with moments on an open d shell can be several times too narrow."]}, "run_times": {"this_property": ["The learned potential PET-OMat, first guess at the structure, which DFT may not use (22 atoms): 16 s on 4 vCPUs (AMD EPYC).", "The learned potential PET-OMat, screening and relaxations of candidate slabs, 4 runs: from 67 s (at most 96 atoms, 1 face) to 9.2 min (at most 96 atoms, 13 faces) on 16 vCPUs, summing to 18 min.", "r²SCAN relaxation in a fixed cell, 6 runs (spin-polarised, cell with vacuum): from 26 s (22 atoms, 16 k-points, 6 steps) to 3.4 min (110 atoms, 10 k-points, 5 steps) on 16 vCPUs (AMD EPYC), summing to 8.2 min.", "r²SCAN single point, 13 runs (spin-polarised): from 7 s (22 atoms, 48 k-points) to 3.4 min (110 atoms, 18 k-points, cell with vacuum) on 16 vCPUs, summing to 11 min.", "r²SCAN single point with band energies, 3 runs (spin-polarised, cell with vacuum): from 1.9 min (66 atoms, 8 k-points, bands at 18 k-points) to 6.0 min (110 atoms, 18 k-points, bands at 22 k-points) on 16 vCPUs (AMD EPYC), summing to 11 min.", "r²SCAN single point with band energies (22 atoms, 24 k-points, bands at 1 k-point, spin-polarised): 26 s on 4 vCPUs (Intel Xeon).", "HSE06 single point with band energies (22 atoms, 24 k-points, bands at 2 k-points, spin-polarised): 64 s on 16 vCPUs (AMD EPYC).", "HSE06 single point, 3 runs (spin-polarised, cell with vacuum): from 1.7 min (22 atoms, 16 k-points) to 12 min (66 atoms, 8 k-points) on 16 vCPUs, summing to 19 min.", "Together these used 18 vCPU-hours.", "These runs were for 3 cuts of its faces together."]}}